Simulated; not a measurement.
{"formula": "Mn(SeO3)2", "space_group": "P2_1/c", "property": "surface energy and band edges", "of": {"face": "(0 1 1)", "termination": "O, with Se at 1.47 Å and O at 1.82 Å beneath it as cut"}, "method": {"name": "r²SCAN+U (U = 1.7 eV on Mn) on a slab", "program": "dft"}, "notes": ["The cut isn't flat, but goes round some atoms.", "The cut breaks 4.0 Mn–O (1.89 Å) bonds per nm², for the two new faces together.", "With a U, the d or f electrons at a face may have several states, and no other was sought.", "The slab is bare and stoichiometric. A learned potential (PET-OMat) chose its cut and starting positions, from which r²SCAN+U relaxed it, with its middle held.", "The remaining notes are on the crystal's structure and ground state.", "In our tests on oxides, the gap in r²SCAN with a U missed measured ones by 0.5 eV on average, and was about as often too wide as too narrow.", "r²SCAN+U can choose the wrong magnetic order, or give one to a crystal that really has none."], "caution": "Some of these results are doubtful; see the notes after them.", "structure": {"cell": {"a": 5.074, "b": 6.812, "c": 8.817, "beta": 124.28}, "sites": [["Mn", "2a", 0, 0, 0], ["Se", "4e", 0.3126, 0.1733, 0.7989], ["O", "4e", 0.1946, 0.0863, 0.2451], ["O", "4e", 0.2866, 0.7172, 0.5862], ["O", "4e", 0.2922, 0.1603, 0.9881]], "relaxed_in": "r²SCAN+U (U = 1.7 eV on Mn)", "starting_structure": "a calculated one from the Materials Project", "slab": {"atoms": 90, "thickness_A": 24.9, "surface_cell": {"a": 5.07, "b": 9.97, "gamma": 90.6}}}, "values": {"surface_energy_J_per_m2": null, "ionisation_energy_eV": null, "electron_affinity_eV": null}, "ground_state": {"method": "r²SCAN+U", "program": "dft", "energy_above_hull_meV_per_atom": 0, "magnetic_order": "ferromagnetic"}, "notes_on_the_results": {"notes": ["The slab, or the cell that it's set against, may not have kept the crystal's state of spins and orbitals, since the slab has under a quarter of that cell's gap. So its figures are unreliable, and none is given as a value."], "on_the_method": {"known_error": "None applies, since it gives no value."}}, "run_times": {"this_property": ["The learned potential PET-OMat, first guess at the structure, which DFT may not use (18 atoms): 11 s on 4 vCPUs (AMD EPYC).", "The learned potential PET-OMat, screening and relaxations of candidate slabs, 3 runs (at most 96 atoms): from 2.3 min (1 face) to 5.8 min (12 faces) on 16 vCPUs, summing to 12 min.", "r²SCAN+U relaxation in a fixed cell, 9 runs (spin-polarised, cell with vacuum): from 95 s (36 atoms, 12 k-points, 9 steps) to 6.9 min (54 atoms, 32 k-points, 10 steps) on 16 vCPUs (AMD EPYC), summing to 33 min.", "r²SCAN+U single point, 19 runs (spin-polarised): from 14 s (18 atoms, 120 k-points) to 7.7 min (90 atoms, 66 k-points, cell with vacuum) on 16 vCPUs (AMD EPYC), summing to 37 min.", "r²SCAN+U single point (18 atoms, 48 k-points, spin-polarised): 21 s on 4 vCPUs (AMD EPYC).", "r²SCAN+U single point (108 atoms, 44 k-points, spin-polarised, cell with vacuum): 17 min on 32 vCPUs (AMD EPYC).", "r²SCAN+U single point with band energies, 4 runs (spin-polarised, cell with vacuum): from 2.3 min (54 atoms, 12 k-points, bands at 29 k-points) to 8.9 min (90 atoms, 66 k-points, bands at 22 k-points) on 16 vCPUs (AMD EPYC), summing to 20 min.", "r²SCAN+U single point with band energies (18 atoms, 36 k-points, bands at 1 k-point, spin-polarised): 19 s on 4 vCPUs (AMD EPYC).", "HSE06 single point with band energies (18 atoms, 36 k-points, bands at 5 k-points, spin-polarised): 58 s on 16 vCPUs (AMD EPYC).", "HSE06 single point, unfinished (54 atoms, 12 k-points, spin-polarised, cell with vacuum): 6.7 h on 16 vCPUs (AMD EPYC).", "HSE06 single point, 2 runs (36 atoms, spin-polarised, cell with vacuum): 14 min (6 k-points) and 35 min (12 k-points) on 16 vCPUs (AMD EPYC).", "HSE06 single point (72 atoms, 6 k-points, spin-polarised, cell with vacuum): 99 min on 32 vCPUs (AMD EPYC).", "Together these used 209 vCPU-hours.", "These runs were for 5 cuts of its faces together."]}}